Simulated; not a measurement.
{"formula": "Ra2MnWO6", "space_group": "Fm-3m", "property": "Bader charges", "method": {"name": "r²SCAN+U (U = 1.7 eV on Mn and 3 eV on W), with Bader's analysis of the density", "program": "our DFT code", "known_error": "In our tests on over 100 crystals, our DFT code's and VASP's mean charges of an element differed by 0.01 e in the median, and by about 0.3 e at most, in perchlorates, where our DFT code's match a calculation with all the electrons."}, "notes": ["A Bader charge is not an oxidation state: in a salt it's usually smaller, and in an alloy it also counts how the atoms share the space.", "Our own script averages the atoms' charges, and gives any maximum of the density on a bond between two like atoms of a non-metal or metalloid to those atoms.", "The values leave out spin–orbit coupling.", "The remaining notes are on the crystal's structure and ground state.", "Nearly all the compounds of Ra from which the hull is built are copies of like elements' compounds, so a missing competing phase is likelier than usual.", "In our tests on oxides of divalent Mn or Ni, the gap in r²SCAN with a U was mostly too narrow, by up to 1.8 eV.", "r²SCAN+U can choose the wrong magnetic order, or give one to a crystal that really has none."], "caution": "The crystal's structure or ground state is in some doubt; see the notes after the results.", "structure": {"cell": {"a": 8.335}, "sites": [["Ra", "8c", 0.25, 0.25, 0.25], ["Mn", "4a", 0, 0, 0], ["W", "4b", 0.5, 0.5, 0.5], ["O", "24e", 0.2677, 0, 0]], "relaxed_in": "r²SCAN+U (U = 1.7 eV on Mn and 3 eV on W)", "starting_structure": "a guess, made by putting other elements into another crystal's structure, with its cell estimated from like compounds, by learned potentials and a fit to DFT's volumes"}, "values": {"mean_charges_e": {"Ra": 1.64, "Mn": 1.56, "W": 3.14, "O": -1.33}, "mean_basin_volumes_Å3": {"Ra": 24.2, "Mn": 10.0, "W": 8.5, "O": 13.0}}, "ground_state": {"method": "r²SCAN+U", "program": "our DFT code", "energy_above_hull_meV_per_atom": 0, "magnetic_order": "antiferromagnetic"}, "notes_on_the_results": {"notes": ["The remaining notes are on the crystal's structure and ground state.", "In rougher runs, whose k-points may differ, another magnetic order lies only 1.7 meV per Mn above the one that is given, and has a gap in r²SCAN+U that is about 0.5 eV narrower."]}, "run_times": {"this_property": ["Our DFT code, r²SCAN+U single point with Bader charges (20 atoms, 256 k-points, spin-polarised): 33 s on 16 vCPUs (Intel Xeon)."]}}